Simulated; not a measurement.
{"formula": "BaSn3", "space_group": "P6_3/mmc", "property": "Raman spectrum", "method": {"name": "harmonic modes at Γ, from force constants by perturbation theory in r²SCAN", "program": "The DFT code, with our own scripts for the modes and their symmetries", "known_error": "In our tests on 8 metals, half of 23 measured Raman lines were met within 2.1%, but three were 13 to 15% off."}, "notes": ["The lines' areas aren't calculated.", "The k-points can move a metal's low modes far: in our tests a denser mesh raised one by half in one metal, and made a large imaginary one real in another.", "The values leave out spin–orbit coupling.", "The remaining notes are on the crystal's structure and ground state.", "r²SCAN puts grey tin, the reference for Sn, about 0.1 eV per atom too far below white tin, the metal (against the real difference in Mehl et al., arXiv:2010.07168). So a metal's formation energy can be about 0.1 eV too high for each Sn atom, as our fit to measured intermetallics also finds, with a wide scatter. That changes its energy above the hull only where elemental Sn is a competing phase."], "caution": "Some of these results are doubtful; see the notes after them.", "structure": {"cell": {"a": 7.424, "c": 5.415}, "sites": [["Ba", "2c", "1/3", "2/3", 0.25], ["Sn", "6h", 0.8617, 0.7234, 0.25]], "relaxed_in": "r²SCAN", "starting_structure": "a measured one from the Crystallography Open Database"}, "values": {"lines_allowed_by_symmetry": 5, "strongest_line_cm-1": null, "strongest_line_percent_of_area": null, "strongest_line_efficiency_1e-9_per_cm_per_sr": null, "total_efficiency_1e-9_per_cm_per_sr": null, "lines": [{"frequency_cm-1": 64, "symmetry": "E2g", "kinetic_energy_and_motion": "Ba 60%, Sn 40%"}, {"frequency_cm-1": 81, "symmetry": "E1g", "kinetic_energy_and_motion": "Sn 100%"}, {"frequency_cm-1": 86, "symmetry": "E2g", "kinetic_energy_and_motion": "Sn 89%"}, {"frequency_cm-1": 114, "symmetry": "E2g", "kinetic_energy_and_motion": "Sn 71%, Ba 29%"}, {"frequency_cm-1": 146, "symmetry": "A1g", "kinetic_energy_and_motion": "Sn 100%"}], "optical_modes_by_where_symmetry_allows_them": {"Raman": "A1g + E1g + 3E2g", "infrared": "A2u + 2E1u", "neither Raman nor infrared": "A2g + 2B1g + B1u + B2u + E2u"}}, "ground_state": {"method": "r²SCAN", "program": "dft", "energy_above_hull_meV_per_atom": 28, "magnetic_order": "none"}, "notes_on_the_results": {"notes": ["In frozen waves, with the same functional and other k-points, the mode nearest to the one at 146 cm⁻¹ lies at 132, so that frequency is doubtful.", "In r²SCAN the crystal has no gap, so any laser would be in resonance.", "A separate calculation of its harmonic spectrum, by frozen waves, found no imaginary mode at its own wavevectors.", "The remaining notes are on the crystal's structure and ground state.", "Learned potentials relaxed some other structures of this formula and put them higher, and DFT didn't calculate them, so one may still be lower."]}, "run_times": {"this_property": ["r²SCAN DFPT Γ-point phonons with their ground state (8 atoms, 441 k-points): 5.2 min on 16 vCPUs (AMD EPYC)."]}}